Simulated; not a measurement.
{"formula": "KSr4(BO3)3", "space_group": "Ama2", "property": "effective masses", "method": {"name": "r²SCAN without spin–orbit coupling or phonons, as the bare bands' conductivity masses, averaged over each edge's carriers at 300 K", "program": "The DFT code and BoltzTraP2 26.3.1", "known_error": "We have no test on bands as narrow as its holes', whose masses depend strongly on the functional, and whose real carriers often hop as small polarons, while in our tests the electrons' masses of 12 semiconductors were 8% off HSE06's."}, "notes": ["A carrier's mass is the harmonic mean over directions.", "The distance to the next band is the least at one k-point, among the states within 0.1 eV of the edge.", "A density-of-states mass gives the effective density of states at 300 K, and can lie under the conductivity mass where a band isn't parabolic.", "Coordinates of k are in the reciprocal axes of the conventional cell.", "The remaining notes are on the crystal's structure and ground state.", "The gap in r²SCAN is typically 20 to 30% too narrow, by our tests."], "values": {"electron_mass_mₑ": 0.52, "electron_masses_by_direction_mₑ": {"along b": 0.47, "along a": 0.5, "along c": 0.59}, "electron_density_of_states_mass_mₑ": 0.51, "effective_density_of_conduction_states_at_300_K_per_cm3": 9.2e+18, "conduction_bottom_at": "Γ", "distance_to_the_next_conduction_band_eV": 0.92, "hole_mass_mₑ": 9.4, "hole_masses_by_direction_mₑ": {"along a": 5.0, "along c": 12, "along b": 30}, "hole_density_of_states_mass_mₑ": 8.3, "effective_density_of_valence_states_at_300_K_per_cm3": 6e+20, "valence_top_at": "zone-boundary point k = (0, 1, 0)", "distance_to_the_next_valence_band_eV": 0.0}, "structure": {"cell": {"a": 11.033, "b": 11.971, "c": 6.89}, "sites": [["K", "4b", 0.25, 0.0832, 0.0024], ["Sr", "4a", 0, 0, 0.4566], ["Sr", "4b", 0.25, 0.3544, 0.2362], ["Sr", "8c", 0.0298, 0.2851, 0.6031], ["B", "4a", 0, 0, 0.8867], ["B", "4b", 0.25, 0.1246, 0.43], ["B", "4b", 0.25, 0.3296, 0.8153], ["O", "4a", 0, 0, 0.0858], ["O", "4b", 0.25, 0.0454, 0.5723], ["O", "4b", 0.25, 0.3541, 0.6206], ["O", "8c", 0.0257, 0.4022, 0.2865], ["O", "8c", 0.1419, 0.1659, 0.3501], ["O", "8c", 0.1419, 0.3132, 0.916]], "relaxed_in": "r²SCAN", "starting_structure": "a measured one from the Crystallography Open Database"}, "ground_state": {"method": "r²SCAN", "program": "dft", "energy_above_hull_meV_per_atom": 0, "magnetic_order": "none"}, "run_times": {"this_property": ["r²SCAN single point with band energies, 5 runs (34 atoms, 24 k-points): from 18 s (bands at 28 k-points) to 2.5 min (bands at 320 k-points) on 16 vCPUs (AMD EPYC), summing to 6.0 min.", "r²SCAN single point with band energies, 2 runs (34 atoms, 24 k-points): 25 s (bands at 1 k-point) and 28 s (bands at 4 k-points) on 4 vCPUs (AMD EPYC).", "BoltzTraP2, band interpolation and Boltzmann transport (34 atoms, 5 bands, 282 irreducible k-points): 4 s on 4 vCPUs (AMD EPYC).", "Together these used 1.7 vCPU-hours."]}}